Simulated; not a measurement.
{"formula": "Nb6Cu7", "space_group": "R-3m", "property": "plasma frequency and Fermi velocity", "method": {"name": "r²SCAN", "program": "The DFT code and BoltzTraP2 26.3.1", "known_error": "In our tests on 28 metals, its plasma frequencies missed the measured ones by 13% in the median and were mostly too high, most of all in the magnets Fe and FeSn, at 1.7 and 2.6 times the measured."}, "notes": ["BoltzTraP2 interpolated the bands from 826 irreducible k-points. The sums over the Fermi surface are at 300 K, without spin–orbit coupling. The plasma frequency is Drude's, unscreened. All electrons are taken to have one mean free path λ, which isn't calculated. Correlations that make electrons heavier are left out.", "These are the figures of the magnetic order that is given, and can change much with that order.", "The remaining notes are on the crystal's structure and ground state.", "r²SCAN can give a metal moments that are too large, or that the real one lacks, and can choose the wrong order."], "structure": {"cell": {"a": 4.943, "c": 26.608}, "sites": [["Nb", "6c", 0, 0, 0.1689], ["Nb", "6c", 0, 0, 0.3482], ["Nb", "6c", 0, 0, 0.4541], ["Cu", "3a", 0, 0, 0], ["Cu", "18h", 0.1662, 0.8338, 0.7418]], "relaxed_in": "r²SCAN", "starting_structure": "a calculated one from the Open Quantum Materials Database"}, "values": {"plasma_frequency_eV": 3.0, "rms_fermi_velocity_1e5_m_per_s": 2.62, "resistivity_times_mean_free_path_1e-16_ohm_m2": 15.3, "lowest_plasma_frequency_eV": 2.91, "highest_plasma_frequency_eV": 3.05, "resistivity_times_mean_free_path_along_best_axis_1e-16_ohm_m2": 14.8, "resistivity_times_mean_free_path_along_worst_axis_1e-16_ohm_m2": 16.5, "spin_polarisation_of_current_percent": -2}, "ground_state": {"method": "r²SCAN", "program": "dft", "energy_above_hull_meV_per_atom": 36, "magnetic_order": "ferromagnetic"}, "notes_on_the_results": {"notes": ["The plasma frequency is 3.05 eV in the ab plane and 2.91 along c, with a root mean square of 3.00.", "The resistivity times λ is 14.8 × 10⁻¹⁶ Ω m² in the ab plane and 16.5 along c, with a harmonic mean of 15.3.", "The mean plasma frequency is 2.10 eV for the majority spin and 2.14 eV for the minority spin, which add in squares. In these sums the two spins have 0.36 and 0.37 states per eV and atom, with root-mean-square velocities of 2.61 and 2.63 × 10⁵ m/s. With one relaxation time, the current's spin polarisation is 2%, in favour of the minority spin."]}, "run_times": {"this_property": ["r²SCAN single point with band energies, 9 runs (13 atoms, 784 k-points, spin-polarised): from 23 s (bands at 50 k-points) to 63 s (bands at 319 k-points) on 16 vCPUs (AMD EPYC), summing to 7.1 min.", "BoltzTraP2, band interpolation and Boltzmann transport, 4 runs (13 atoms): from 4 s (18 bands, 50 irreducible k-points) to 11 s (18 bands, 826 irreducible k-points) on 4 vCPUs (AMD EPYC), summing to 26 s.", "Together these used 1.9 vCPU-hours."]}}